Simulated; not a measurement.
{"formula": "Sc2Zr3Rh2", "space_group": "C2/m", "property": "Bader charges", "method": {"name": "r²SCAN, with Bader's analysis of the density", "program": "our DFT code", "known_error": "In our tests on over 100 crystals, our DFT code's and VASP's mean charges of an element differed by 0.01 e in the median, and by about 0.3 e at most, in perchlorates, where our DFT code's match a calculation with all the electrons."}, "notes": ["Sites are numbered by element in the order of the structure's list, and are given only where an element's atoms differ by 0.05 e or more.", "A Bader charge is not an oxidation state: in a salt it's usually smaller, and in an alloy it also counts how the atoms share the space.", "Our own script averages the atoms' charges, and gives any maximum of the density on a bond between two like atoms of a non-metal or metalloid to those atoms.", "Electrons between the atoms, as in an electride, count as an atom's unless the density has a maximum there."], "structure": {"cell": {"a": 11.371, "b": 3.437, "c": 8.228, "beta": 114.09}, "sites": [["Sc", "4i", 0.3488, 0, 0.1928], ["Zr", "2a", 0, 0, 0], ["Zr", "4i", 0.116, 0, 0.4463], ["Rh", "4i", 0.3364, 0, 0.7676]], "relaxed_in": "r²SCAN", "starting_structure": "a calculated one from the Alexandria database"}, "values": {"mean_charges_e": {"Sc": 1.37, "Zr": 0.69, "Rh": -2.41}, "charges_of_unlike_sites_e": {"Zr1": 0.86, "Zr2": 0.61}, "mean_basin_volumes_Å3": {"Sc": 13.6, "Zr": 20.6, "Rh": 28.9}}, "ground_state": {"method": "r²SCAN", "program": "our DFT code", "energy_above_hull_meV_per_atom": 99, "magnetic_order": "none"}, "run_times": {"this_property": ["Our DFT code, r²SCAN single point with Bader charges (7 atoms, 735 k-points): 10 s on 16 vCPUs (AMD EPYC)."]}}